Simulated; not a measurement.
{"formula": "Nb2SnC", "space_group": "C2/m", "property": "Mössbauer parameters", "of": {"nucleus": "119Sn"}, "method": {"name": "r²SCAN", "program": "dft", "known_error": "In our tests its isomer shifts missed 27 measured ones by 0.12 mm/s on average, and its splittings were typically a quarter off, and too large for tin(II)."}, "notes": ["The parameters are for atoms at rest. Velocities are for the γ ray of 23.87 keV. The splitting has the sign of eQVzz, for the excited level's tabulated quadrupole moment Q of −132 mb (Stone, IAEA, INDC(NDS)-0833, 2021).", "The isomer shift is against CaSnO₃ or SnO₂, from the density at the nucleus by a straight line that is fitted to the measured shifts of 27 sites. How well it ranks similar crystals hasn't been tested.", "Spin–orbit coupling is left out, which can move the gradients at and beside Sn. In our tests it moved some heavy elements' by next to nothing, and Bi's in Bi₂Se₃ by over half."], "caution": "The crystal's structure or ground state is in some doubt; see the notes after the results.", "structure": {"cell": {"a": 5.63, "b": 3.182, "c": 7.622, "beta": 109.22}, "sites": [["Nb", "4i", 0.2406, 0, 0.6617], ["Sn", "2a", 0, 0, 0], ["C", "2d", 0, 0.5, 0.5]], "relaxed_in": "r²SCAN", "starting_structure": "a calculated one from the Alexandria database"}, "values": {"sites": {"Sn": {"isomer_shift_mm_per_s": 2.03, "quadrupole_splitting_mm_per_s": 2.49, "Vzz_1e21_V_per_m2": -29.1, "asymmetry": 0.45, "Vzz_axis": "at 33° to its shortest bond (to Nb)"}}}, "ground_state": {"method": "r²SCAN", "program": "dft", "energy_above_hull_meV_per_atom": 53, "magnetic_order": "none"}, "notes_on_the_results": {"notes": ["By Löwdin's projections, Sn's valence shell holds 1.39 s and 2.73 p electrons, of which the p orbital along the axis of Vzz holds 1.16 electrons, and the two across it 0.79 each on average. These counts move charge from anions to cations, so they compare only between sites with like neighbours, and to about 0.03 electron. In our tests such counts followed large changes of a gradient, but not always those of about 10%. In a few test crystals an s electron was worth about +3.6 mm/s of shift, and a p electron −0.4.", "The remaining notes are on the crystal's structure and ground state.", "The crystal lies 53 meV per atom above another structure of this formula, one from the Materials Project in space group P6_3/mmc."]}, "run_times": {"this_property": ["r²SCAN single point with electric field gradients, 2 runs (4 atoms): 18 s (6,480 k-points) and 27 s (18,432 k-points) on 16 vCPUs (Intel Xeon).", "r²SCAN single point (4 atoms, 3,528 k-points): 7 s on 16 vCPUs (AMD EPYC).", "Together these used 14 vCPU-minutes."]}}